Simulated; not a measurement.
{"formula": "RbPbCuCl5", "space_group": "C2/c", "property": "magnetic ground state among collinear orders", "method": {"name": "r²SCAN+U+rVV10 (U = 3 eV on Cu)", "program": "dft", "known_error": "It can choose the wrong order, or give one to a crystal that really has none, and on three antiferromagnets of divalent Cu in our tests, r²SCAN with a U made the strongest coupling 1.3 to 1.9 times the measured one. Its competing phases and elements may have used any of our builds. Put on one zero, their energies agreed within 0.13 meV per atom in nine of ten, but about one magnetic run in fifty ended in another state."}, "notes": ["The moments are spins alone, and a site's is that within a sphere whose radius is about 0.4 of its atom's shortest bond.", "A label such as Cl2 counts that element's sites, in the structure's order.", "The values with spin–orbit coupling rest on a further run, with no atom moved and the spins started along c. All the others leave it out.", "In our tests on five chlorides and bromides, the gap in r²SCAN with a U was up to 1.5 eV too narrow.", "Where Cu is beyond divalent, the gap and the moments can be false: r²SCAN with a U gave both to LaCuO₃, whose films are paramagnetic metals (Wang et al., arXiv:2504.07369, 2025)."], "caution": "Some of these results are doubtful; see the notes after them.", "structure": {"cell": {"a": 8.243, "b": 12.846, "c": 9.851, "beta": 111.81}, "sites": [["Rb", "4e", 0, 0.3453, 0.25], ["Pb", "4a", 0, 0, 0], ["Cu", "4e", 0, 0.6778, 0.25], ["Cl", "4e", 0, 0.0989, 0.25], ["Cl", "8f", 0.0832, 0.2119, 0.6096], ["Cl", "8f", 0.1408, 0.4354, 0.9311]], "relaxed_in": "r²SCAN+U+rVV10 (U = 3 eV on Cu)", "starting_structure": "a calculated one from the Alexandria database"}, "values": {"magnetic_order": "antiferromagnetic", "kind_of_order_is_decided_in_this_method": true, "net_moment_μB_per_formula_unit": 0.0, "site_moments_μB": {"Cu": [0.58, -0.58], "Cl2": [0.06, -0.06], "Cl3": [0.06, -0.06]}, "with_spin_orbit": {"sizes_of_spin_moments_μB": {"Cu": 0.58}}, "without_it_on_the_same_k_points": {"sizes_of_spin_moments_μB": {"Cu": 0.58}}, "list_of_orders": [{"order": "the ground state's order (spins opposed in all of the Cu–Cu pairs at 5.44 Å and all at 6.72 Å)", "energy_meV_per_magnetic_atom": -8.0}, {"order": "spins opposed in half of the Cu–Cu pairs at 5.44 Å and none at 6.72 Å", "energy_meV_per_magnetic_atom": -6.2}, {"order": "spins opposed in all of the Cu–Cu pairs at 5.44 Å and half at 6.72 Å", "energy_meV_per_magnetic_atom": -5.7}, {"order": "spins opposed in none of the Cu–Cu pairs at 5.44 Å and all at 6.72 Å", "energy_meV_per_magnetic_atom": -4.3}, {"order": "parallel spins", "energy_meV_per_magnetic_atom": 0}]}, "ground_state": {"method": "r²SCAN+U+rVV10", "program": "dft", "energy_above_hull_meV_per_atom": 92}, "notes_on_the_results": {"notes": ["By their coarse meshes of k-points, the list's energies can be several meV off.", "Spins are opposed in all of the Cu–Cu pairs at 5.44 Å and in all at 6.72 Å. The spins form alternating (001) layers, 4.6 Å apart.", "This is the lowest state found from ten collinear starts. The list's distances and energies, per Cu, are from rougher runs with fewer k-points, on the structure relaxed from parallel spins. With the full k-points, and relaxed only where that promised a gain, this state lies 8.0 meV per Cu below parallel spins. Relaxing this order promised next to no gain, so its structure is the one to which the parallel start relaxed. The list leaves out further states, from −3.6 up.", "The electrons with a U may settle in several states, and this is the lowest that a search found in this cell."]}}